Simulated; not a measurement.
{"formula": "CuAu5", "space_group": "P4/mmm", "property": "optical response and colour of a metal", "method": {"name": "r²SCAN", "program": "dft", "known_error": "In our tests on 21 metals, its reflectance near 633 nm missed the measured one by 4 percentage points in the median, but by 19 to 28 in copper, TiN and AuAl₂, and in an earlier test by 38 in VN."}, "notes": ["The spectrum is that of independent particles, without local fields or spin–orbit coupling. The free electrons' damping isn't calculated, but taken as 0.1 eV. The transitions between bands are smeared by 0.1 eV, and their lifetimes, which would smooth peaks and dips, are left out.", "A reflectance is a flat surface's at normal incidence, and the colour is that of its mirror reflection in daylight. They and ε are means over polarisations. The film is free-standing and has that mean ε, and the sunlight is AM1.5G. The sphere is far smaller than the wavelength, and a value for a range is a mean over photon energy.", "r²SCAN puts the filled d bands of Au too high, so any transitions from them begin too low, in a true metal by some tenths of an eV.", "The lowest plasmon is taken as the first energy at which ε₁ rises through zero with an ε₂ under 2, or under 5 if that zero is sharp."], "structure": {"cell": {"a": 2.918, "c": 11.657}, "sites": [["Cu", "1a", 0, 0, 0], ["Au", "1d", 0.5, 0.5, 0.5], ["Au", "2g", 0, 0, 0.3235], ["Au", "2h", 0.5, 0.5, 0.1451]], "relaxed_in": "r²SCAN", "starting_structure": "a calculated one from the Alexandria database"}, "values": {"unscreened_plasma_energy_of_free_electrons_eV": 8.8, "least_unscreened_plasma_energy_over_polarisations_eV": 8.52, "polarisation_of_plasmon_and_onset": "none, as they are those of the mean ε", "lowest_plasmon_eV": null, "interband_onset_eV": null, "reflectance_percent": {"450 nm": 47, "550 nm": 58, "633 nm": 77, "650 nm": 81}, "permittivity_at_633_nm": {"ε1": -9.4, "ε2": 4.6}, "interband_ε2": {"0.5 eV": 13, "0.75 eV": 4.6, "1 eV": 2.2, "1.25 eV": 1.2, "1.5 eV": 0.81, "2 eV": 3.9, "3 eV": 7.1, "5 eV": 4.7}, "plasmonic_quality_−ε1/ε2_at_633_nm": 2.0, "colour_CIELAB": {"L*": 82, "a*": 8, "b*": 14, "C*": 16}, "sunlight_absorbed_by_an_opaque_piece_percent": 21, "daylight_through_a_10_nm_film_percent": 50, "width_of_hyperbolic_range_eV": 0.0, "absorption_of_a_small_sphere_in_water_um2_per_um3": {"400 to 700 nm": 32, "700 to 1350 nm": 0.92}, "mean_interband_ε2_from_800_to_2500_nm": 3.2}, "ground_state": {"method": "r²SCAN", "program": "dft", "energy_above_hull_meV_per_atom": 1, "magnetic_order": "none"}, "notes_on_the_results": {"notes": ["The free electrons' plasma energy is 8.80 eV (8.9 across c and 8.5 along c). The mean ε₁ first rises through zero at 5.20 eV, but with an ε₂ of 4.6 that is too damped to count as a plasmon. With such a loss a zero counts only if its width is under a fifth of its energy, and this one's width is more than that energy. The mean ε has no plasmon up to 21 eV.", "Up to 8 eV, the mean ε₂ of the transitions between bands has a local peak of 7.6 at 3.4 eV. It is already over 1 at 0.3 eV, the lowest energy that is looked at, so no onset is given. But it falls under 1 higher up. Counting only energies below 5 eV, it stays there longest from 1.36 eV, and that stretch ends at 1.68 eV.", "At 633 nm, depending on the polarisation, it reflects 80% across c and 73% along c, a contrast of 7 points.", "The absorption of a small sphere of it in water has no strong, clear peak between 0.5 and 5 eV, but rises to 76 μm² per μm³ by 5 eV. The sphere's plasmon needs ε₁ near −3.5 and a small ε₂."]}, "run_times": {"this_property": ["r²SCAN single point with independent-particle optics (6 atoms, 576 k-points, 31 empty bands): 13 min on 4 vCPUs (AMD EPYC)."]}}